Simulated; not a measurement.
{"formula": "ScPd2ZnGa2", "space_group": "P-3m1", "property": "optical response and colour of a metal", "method": {"name": "r²SCAN", "program": "dft", "known_error": "In our tests on 21 metals, its reflectance near 633 nm missed the measured one by 4 percentage points in the median, but by 19 to 28 in copper, TiN and AuAl₂, and in an earlier test by 38 in VN."}, "notes": ["The spectrum is that of independent particles, without local fields or spin–orbit coupling. The free electrons' damping isn't calculated, but taken as 0.1 eV. The transitions between bands are smeared by 0.1 eV, and their lifetimes, which would smooth peaks and dips, are left out.", "A reflectance is a flat surface's at normal incidence, and the colour is that of its mirror reflection in daylight. They and ε are means over polarisations. The film is free-standing and has that mean ε, and the sunlight is AM1.5G. The sphere is far smaller than the wavelength, and a value for a range is a mean over photon energy. The dip is the lowest clear local minimum from 390 to 750 nm, and its place is only rough.", "The lowest plasmon is taken as the first energy at which ε₁ rises through zero with an ε₂ under 2, or under 5 if that zero is sharp. The strongest peak of energy loss can lie far higher. Over 8 eV ε₁ often grazes zero, so the plasmon can be many eV wide, and another zero could have counted. Its energy hasn't been tested against measurement."], "values": {"unscreened_plasma_energy_of_free_electrons_eV": 5.72, "least_unscreened_plasma_energy_over_polarisations_eV": 5.33, "polarisation_of_plasmon_and_onset": "none, as they are those of the mean ε", "lowest_plasmon_eV": 13.64, "interband_onset_eV": null, "reflectance_percent": {"450 nm": 43, "550 nm": 53, "633 nm": 68, "650 nm": 68}, "permittivity_at_633_nm": {"ε1": -11, "ε2": 12}, "dip_in_reflectance": {"wavelength_nm": 410, "reflectance_percent": 40}, "interband_ε2": {"0.5 eV": 95, "0.75 eV": 40, "1 eV": 26, "1.25 eV": 17, "1.5 eV": 21, "2 eV": 11, "3 eV": 9.1, "5 eV": 6.2}, "plasmonic_quality_−ε1/ε2_at_633_nm": 0.89, "colour_CIELAB": {"L*": 79, "a*": 9, "b*": 13, "C*": 16}, "sunlight_absorbed_by_an_opaque_piece_percent": 34, "daylight_through_a_10_nm_film_percent": 41, "width_of_hyperbolic_range_eV": 0.0, "absorption_of_a_small_sphere_in_water_um2_per_um3": {"400 to 700 nm": 23, "700 to 1350 nm": 4.9}, "mean_interband_ε2_from_800_to_2500_nm": 33}, "structure": {"cell": {"a": 4.329, "c": 5.924}, "sites": [["Sc", "1a", 0, 0, 0], ["Pd", "2d", "1/3", "2/3", 0.2934], ["Zn", "1b", 0, 0, 0.5], ["Ga", "2d", "1/3", "2/3", 0.7464]], "relaxed_in": "r²SCAN", "starting_structure": "a calculated one from the Alexandria database"}, "ground_state": {"method": "r²SCAN", "program": "dft", "energy_above_hull_meV_per_atom": 87, "magnetic_order": "none"}, "notes_on_the_results": {"notes": ["The free electrons' plasma energy is 5.72 eV (5.9 across c and 5.3 along c). The mean ε₁ first rises through zero at 2.79 eV, but with an ε₂ of 8.7 that is too damped to count as a plasmon. The lowest zero that is sharp, or has little loss, is the plasmon at 13.64 eV.", "Up to 8 eV, the mean ε₂ of the transitions between bands has a local peak of 12 at 3.8 eV. It is already over 1 at 0.3 eV, the lowest energy that is looked at, so no onset is given. A clear window, in which it stays under 1 just above the plasmon, is looked for only where the plasmon lies under 5 eV.", "At 633 nm, depending on the polarisation, it reflects 66% across c and 71% along c, a contrast of 4 points by the unrounded values.", "Between 0.5 and 5 eV, a small sphere of it in water absorbs with its most prominent peak at 2.25 eV, where its cross-section for each volume is 29 μm² per μm³ and ε is −2.7 + 6.7i for the polarisation that absorbs most. By 5 eV that cross-section has risen further, to 79. The sphere's plasmon needs ε₁ near −3.5 and a small ε₂.", "From 2.40 eV to 3.90 eV, ε₁ is negative for one polarisation and positive for another, and that is the widest of several such stretches. But to count as hyperbolic it has to be larger in size than ε₂ in both, and no such range is 0.05 eV wide. Within that stretch it comes nearest at 2.99 eV, where ε is 3.9 + 9.8i across c and −3.1 + 7.9i along c."]}, "run_times": {"this_property": ["r²SCAN single point with independent-particle optics (6 atoms, 800 k-points, 90 bands, k·p interpolation between the k-points): 69 s on 4 vCPUs (AMD EPYC)."]}}